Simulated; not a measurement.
{"formula": "MgAu5In4", "space_group": "P1", "property": "Bader charges", "method": {"name": "r²SCAN, with Bader's analysis of the density", "program": "our DFT code", "known_error": "In our tests on over 100 crystals, our DFT code's and VASP's mean charges of an element differed by 0.01 e in the median, and by about 0.3 e at most, in perchlorates, where our DFT code's match a calculation with all the electrons."}, "notes": ["Sites are numbered by element in the order of the structure's list, and are given only where an element's atoms differ by 0.05 e or more.", "A Bader charge is not an oxidation state: in a salt it's usually smaller, and in an alloy it also counts how the atoms share the space.", "Our own script averages the atoms' charges, and gives any maximum of the density on a bond between two like atoms of a non-metal or metalloid to those atoms.", "Electrons between the atoms, as in an electride, count as an atom's unless the density has a maximum there.", "The values leave out spin–orbit coupling."], "values": {"mean_charges_e": {"Mg": 1.6, "Au": -0.87, "In": 0.69}, "charges_of_unlike_sites_e": {"Au1": -0.77, "Au2": -0.92, "Au3": -0.86, "Au4": -0.95, "Au5": -0.86, "In1": 0.72, "In2": 0.69, "In3": 0.62, "In4": 0.72}, "mean_basin_volumes_Å3": {"Mg": 7.0, "Au": 25.5, "In": 19.3}}, "structure": {"cell": {"a": 5.587, "b": 5.818, "c": 7.212, "alpha": 96.93, "beta": 107.1, "gamma": 104.8}, "sites": [["Mg", "1a", 0, 0, 0], ["Au", "1a", 0.1694, 0.6392, 0.8071], ["Au", "1a", 0.3544, 0.2913, 0.3514], ["Au", "1a", 0.5481, 0.1033, 0.0336], ["Au", "1a", 0.7802, 0.8203, 0.5892], ["Au", "1a", 0.9903, 0.5275, 0.1439], ["In", "1a", 0.2774, 0.8728, 0.5086], ["In", "1a", 0.5453, 0.6701, 0.1736], ["In", "1a", 0.576, 0.4339, 0.7694], ["In", "1a", 0.8895, 0.2597, 0.4627]], "relaxed_in": "r²SCAN", "starting_structure": "a calculated one from the Alexandria database"}, "ground_state": {"method": "r²SCAN", "program": "our DFT code", "energy_above_hull_meV_per_atom": 81, "magnetic_order": "none"}, "run_times": {"this_property": ["Our DFT code, r²SCAN single point with Bader charges (10 atoms, 486 k-points): 51 s on 16 vCPUs (AMD EPYC)."]}}